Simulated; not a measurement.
{"formula": "NaVF4", "space_group": "P2_1/c", "property": "lattice thermal conductivity", "of": {"temperature_K": 300}, "method": {"name": "the phonons' Boltzmann equation with three-phonon, four-phonon and isotope scattering but none by spins, and wave-like tunnelling between branches, on forces from r²SCAN+U", "program": "The DFT code, phono3py 4.13 and FourPhonon 1.3, with our own scripts for the force constants", "known_error": "In our test of r²SCAN near 300 K on 7 crystals with such strongly damped phonons, it was typically a factor of 1.4 from the measured value, and mostly too low. None of those was a metal or a magnet, or held hydrogen."}, "notes": ["The crystal is taken as perfectly ordered, and any mixing of its elements on one kind of site, as in a solid solution, would usually lower the conductivity, and greatly if their masses differ widely.", "The conductivity is a mean over directions, for the perfect lattice as it is at 0 K, whether or not that survives to this temperature.", "The force constants were fitted to the forces in 70 randomly displaced supercells, with Born charges found by perturbation theory with PBEsol+U, on the crystal as relaxed in that, with a U of 2.4 eV on V.", "The forces are those of the antiferromagnetic state that was calculated, at 0 K. Heat that the spins carry is left out, and so is their scattering of phonons. That scattering would lower the lattice's part, above all where the spins are disordered. In our test at 300 K, MnF₂, MnO and MnTe, and NiO and Fe₂O₃ with a U, came out at 0.7 to 1.4 times their measured conductivities, but Cr₂O₃ at 3.4 times.", "The strongest bonds set the cubic forces' share, which says little of a loosely held atom.", "The carriers' medians are weighted by the heat that each mode carries, and that of the free path needn't be the product of the other two. These medians follow whichever modes still carry the heat, so more scattering can raise them.", "Branches are counted from the lowest at each wavevector.", "The phonons' mesh has 225 wavevectors, and a listed mode's share of the heat is that of all its equivalent wavevectors together. The modes nearest Γ also stand for the longer waves that the mesh misses, so their shares, and those of the lowest frequencies, depend on the mesh. The four-phonon rates are sampled at random, so the lifetime and share of a mode that is scattered mostly that way can be far off.", "Tunnelling between branches is in the conductivity, and is left out of the shares of the heat and of the medians.", "An element's sites are numbered in the order in which the structure lists them.", "The heat capacity and the diffusivity too are the vibrations' alone.", "Wavevectors q are in the reciprocal axes of the conventional cell.", "The remaining notes are on the crystal's structure and ground state.", "In our tests on five chlorides and bromides, the gap in r²SCAN with a U was up to 1.5 eV too narrow. We have tested no fluoride, whose gap may be several eV too narrow.", "r²SCAN+U can choose the wrong magnetic order, or give one to a crystal that really has none."], "caution": "Some of these results are doubtful; see the notes after them.", "values": {"conductivity_W_per_m_K": 1.9, "conductivity_by_axis_W_per_m_K": {"a": 1.5, "b": 2.0, "c": 2.3}, "isotopically_pure_conductivity_W_per_m_K": 1.9, "conductivity_in_100_nm_grains_W_per_m_K": 1.8, "conductivity_by_axis_within_one_100_nm_grain_W_per_m_K": {"a": 1.4, "b": 1.9, "c": 2.1}, "frequency_below_which_heat_is_carried_in_100_nm_grains_cm-1": {"50%": 68, "90%": 388}, "percent_of_heat_by_the_lowest_three_branches_in_100_nm_grains": 51, "lattice_thermal_diffusivity_mm2_per_s": 0.72, "isochoric_heat_capacity_MJ_per_m3_K": 2.72, "heat_carriers": {"median_free_path_nm": 5.0, "median_speed_km_per_s": 2.2, "median_lifetime_ps": 2.2, "percent_of_heat_capacity_that_carries_half_the_heat": 1.6}, "frequency_below_which_heat_is_carried_cm-1": {"50%": 59, "90%": 384}, "percent_of_heat_by_frequency_cm-1": {"0 to 50": 40, "50 to 100": 27, "100 to 150": 9, "150 to 200": 5, "200 to 250": 3, "250 to 300": 1, "300 to 350": 2, "350 to 400": 5, "400 to 450": 3, "over 450": 4}, "percent_of_heat_by_branch": {"1": 23, "2": 21, "3": 13, "4": 2, "5": 4, "6": 2, "7 to 72": 35}, "modes_that_carry_the_most_heat": [{"branch": 1, "at": "q = (0, 0, 1/5)", "equivalent_wavevectors": 2, "frequency_cm-1": 22, "speed_km_per_s": 2.8, "lifetime_ps": 27, "percent_of_heat": 4.0}, {"branch": 3, "at": "q = (0, 1/9, 0)", "equivalent_wavevectors": 2, "frequency_cm-1": 38, "speed_km_per_s": 5.3, "lifetime_ps": 7.9, "percent_of_heat": 2.9}, {"branch": 2, "at": "q = (1/5, 0, 0)", "equivalent_wavevectors": 2, "frequency_cm-1": 19, "speed_km_per_s": 2.2, "lifetime_ps": 32, "percent_of_heat": 2.8}, {"branch": 1, "at": "q = (1/5, 1/9, 0)", "equivalent_wavevectors": 4, "frequency_cm-1": 27, "speed_km_per_s": 2.6, "lifetime_ps": 12, "percent_of_heat": 2.4}, {"branch": 2, "at": "q = (0, 1/9, 1/5)", "equivalent_wavevectors": 4, "frequency_cm-1": 36, "speed_km_per_s": 3.1, "lifetime_ps": 8.0, "percent_of_heat": 2.3}, {"branch": 2, "at": "q = (1/5, 1/9, −1/5)", "equivalent_wavevectors": 4, "frequency_cm-1": 41, "speed_km_per_s": 3.0, "lifetime_ps": 7.1, "percent_of_heat": 1.8}, {"branch": 2, "at": "q = (1/5, 1/9, 0)", "equivalent_wavevectors": 4, "frequency_cm-1": 27, "speed_km_per_s": 2.5, "lifetime_ps": 10, "percent_of_heat": 1.7}, {"branch": 3, "at": "q = (1/5, 0, −1/5)", "equivalent_wavevectors": 2, "frequency_cm-1": 53, "speed_km_per_s": 4.6, "lifetime_ps": 4.5, "percent_of_heat": 1.6}], "heat_capacity_weighted_anharmonic_linewidth_percent_of_frequency": 4.6, "cubic_forces_at_classical_thermal_displacements_percent_of_harmonic": 21, "four_phonon_percent_of_heat_carrying_phonons_scattering": 22, "tunnelling_percent_of_conductivity": 31}, "structure": {"cell": {"a": 7.836, "b": 5.285, "c": 7.549, "beta": 100.88}, "sites": [["Na", "4e", 0.1413, 0.216, 0.3839], ["V", "4e", 0.3281, 0.7421, 0.1978], ["F", "4e", 0.1254, 0.545, 0.1887], ["F", "4e", 0.1931, 0.0243, 0.1178], ["F", "4e", 0.3271, 0.6274, 0.9464], ["F", "4e", 0.4572, 0.066, 0.7969]], "relaxed_in": "r²SCAN+U (U = 1 eV on V)", "starting_structure": "a calculated one from the Materials Project"}, "ground_state": {"method": "r²SCAN+U", "program": "dft", "energy_above_hull_meV_per_atom": 0, "magnetic_order": "antiferromagnetic"}, "notes_on_the_results": {"notes": ["The conductivity would be 22% higher without four-phonon scattering, and unchanged in the relaxation-time approximation.", "Our own correction for the longest sound waves, which phono3py's mesh samples poorly, gives 9% of the conductivity.", "The grains' walls are taken to scatter every phonon. The conductivity in grains includes 0.60 W/(m K) of tunnelling, which was calculated again with the walls' scattering added to the modes' widths. The values by axis within one grain include tunnelling.", "Tunnelling isn't calculated again for the mean values without four-phonon scattering and with one isotope of each element, but is held at 0.60 W/(m K).", "By the fitted force constants, the lowest optical mode at Γ is 53 cm⁻¹, with 59% of its kinetic energy on F (31% on F2 and 17% on F1) and 36% on Na; and the lowest mode of the waves that double the cell, at q = (1/2, 0, 0), is 24 cm⁻¹, moving the atoms mostly along b, with 50% of its kinetic energy on F (14% on F4 and 14% on F3), 35% on V and 15% on Na. Under 40 cm⁻¹ the fit can be off by tens of cm⁻¹, and can hide a weak instability. A mode can be low because its atoms are heavy, so these shares needn't show which atom is held most loosely.", "At 300 K its phonons are strongly damped. Heat then also shifts their frequencies, which is left out, and can change the value by a third or more.", "In its harmonic spectrum, by frozen waves, a mode at Γ or on the zone's boundary is too soft, beside the calculation's noise, to be sure of its frequency or that it's real."]}, "run_times": {"this_property": ["Drawing of randomly displaced supercells: 2 s on 4 vCPUs (AMD EPYC).", "r²SCAN+U single point, 74 runs (spin-polarised): from 58 s (72 atoms, 6 k-points) to 7.3 min (120 atoms, 12 k-points) on 16 vCPUs (AMD EPYC), summing to 3.6 h.", "PBEsol+U single point, 4 runs (24 atoms, spin-polarised): from 14 s (18 k-points, light settings) to 28 s (32 k-points) on 4 vCPUs (AMD EPYC), summing to 78 s.", "PBEsol+U single point (24 atoms, 120 k-points, spin-polarised): 30 s on 16 vCPUs (AMD EPYC).", "PBEsol+U search for the lowest filling of the orbitals, 2 runs (24 atoms, 12 k-points, spin-polarised, light settings): 16 s to 1.7 min each on 4 vCPUs (AMD EPYC).", "PBEsol+U relaxation (24 atoms, 32 k-points, spin-polarised, 6 steps): 26 s on 16 vCPUs (AMD EPYC).", "PBEsol+U single point with band energies, 2 runs (24 atoms, 120 k-points, spin-polarised): 42 s (bands at 93 k-points) and 43 s (bands at 58 k-points) on 16 vCPUs (AMD EPYC).", "PBEsol+U DFPT permittivity and Born charges with their ground state (24 atoms, 48 k-points, 64-point k-mesh for the field's response in a reduced basis, spin-polarised): 5.0 min on 16 vCPUs (AMD EPYC).", "phono3py and FourPhonon, phonon Boltzmann transport with three-phonon scattering and randomly sampled four-phonon processes, after a fit of force constants to given forces (24 atoms, 225 three-phonon q-points): 7.4 min on 16 vCPUs (AMD EPYC).", "Together these used 62 vCPU-hours."]}}